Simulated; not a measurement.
{"formula": "BePo", "space_group": "F-43m", "property": "Pockels effect", "method": {"name": "r²SCAN perturbation theory for χ⁽²⁾, the Raman tensors, the Born charges and the vibrations at Γ, in a clamped cell at 0 K and at low optical frequency", "program": "The DFT code, with our own scripts for combining those by Veithen, Gonze and Ghosez's formula", "known_error": "In our tests on ten bulk crystals with gaps over 1.5 eV in r²SCAN, a main entry was typically 16% from the measured one and 0.6 to 1.3 times it, but three or four times off against films of AlN and GaN, and other entries were rougher."}, "notes": ["r is in Voigt's notation, with x, y and z along a, b and c. Symmetry gives the entries that aren't listed, and all change sign in the inverted crystal.", "Each largest value is over all polarisations of the light and directions of the field. The field's sense, which isn't given, is the one that makes r positive, and its parts' signs follow that.", "A field E changes the refractive index n by −n³rE/2.", "A direction in square brackets is a lattice vector's.", "If spin–orbit coupling, which this response leaves out, makes the real gap narrower than r²SCAN's is without it, the electrons' response is probably larger.", "The tests that give the known error had no compound of Po.", "The remaining notes are on the crystal's structure and ground state.", "Nearly all the compounds of Po from which the hull is built are copies of like elements' compounds, so a missing competing phase is likelier than usual.", "Without spin–orbit coupling, the gap in r²SCAN of a compound of Pb, Bi or Po can be far wider than the real one, as it is in PbTe and Bi₂Te₃.", "With spin–orbit coupling a gap in r²SCAN is usually too narrow, so it needn't be nearer the real one than the gap without."], "structure": {"cell": {"a": 5.87}, "sites": [["Be", "4a", 0, 0, 0], ["Po", "4c", 0.25, 0.25, 0.25]], "relaxed_in": "r²SCAN", "starting_structure": "a calculated one from the Materials Cloud three-dimensional crystals database, as copied in the data set Massive Atomic Diversity"}, "values": {"largest_r_pm_per_V": 1.05, "largest_n3r_pm_per_V": 25.6, "largest_n3r_over_the_permittivity_along_the_field_pm_per_V": 2.63, "of_the_largest_r": {"light_polarised": "along [111]", "field": "along [111]", "electrons_part_pm_per_V": -0.28, "ions_part_pm_per_V": 1.33, "clamped_permittivity_along_the_field": 9.74, "vibrations_that_give_most": [{"frequency_cm-1": 426, "part_pm_per_V": 1.33, "kinetic_energy": "96% on Be"}]}, "r_pm_per_V": {"r41": 0.91}, "electrons_parts_pm_per_V": {"r41": -0.24}, "ions_parts_pm_per_V": {"r41": 1.16}, "refractive_index": 2.894}, "ground_state": {"method": "r²SCAN", "program": "dft", "energy_above_hull_meV_per_atom": 0, "magnetic_order": "none"}, "notes_on_the_results": {"notes": ["The electrons' response keeps r²SCAN's own gap, which is about 2.0 eV on its k-mesh, though a mesh can miss the band edges. The cell is clamped, as above its acoustic resonances, so the part that a piezoelectric strain adds is left out.", "The product n³r is largest for about the same light and field as r.", "The ratio of n³r to the clamped permittivity along the field is largest for about the same light and field as r."]}, "run_times": {"this_property": ["r²SCAN DFPT Raman tensors and χ⁽²⁾ with their ground state (2 atoms, 6×6×6 k-mesh, 8×8×8 non-uniform k-mesh for the field's response in a reduced basis): 89 s on 16 vCPUs (Intel Xeon).", "r²SCAN DFPT Γ-point phonons, permittivity and Born charges with their ground state (2 atoms, 7×7×7 k-mesh, 8×8×8 k-mesh for the field's response in a reduced basis, 12×12×12 k-mesh for the sum of the electric susceptibility): 32 s on 4 vCPUs (Intel Xeon 6975P-C).", "Together these used 26 vCPU-minutes."]}}